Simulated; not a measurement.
{"material": "amorphous Nb₅₅Si₄₅ oxide", "nominal_atomic_percent": {"Nb": 16.79, "O": 69.47, "Si": 13.74}, "how_its_cells_were_made": "The learned potential PET-MAD-S 1.6 cooled 6 melts of about 99 atoms (starting temperature 4000 to 4300 K) at 87 to 94 K/ps, with its pressure corrected to DFT's, to 45% of their starting temperature, and then to 300 K in a few ps. VASP, in r²SCAN+rVV10 without spin, then relaxed each glass's atoms and volume at 0 K. Springs kept the hot anions from pairing. So fast a quench leaves more disorder than a real glass has, and the composition may really crystallise or unmix.", "cell": "Number 6 of 6. One cell's values scatter about the glass's.", "atoms_in_the_cell": {"Nb": 16, "O": 68, "Si": 14}, "structure": {"method": "A learned potential's quench, last relaxed in r²SCAN+rVV10 by our DFT code.", "cubic_cell_side_angstrom": 11.811, "positions_angstrom": {"Nb": [[6.28, 7.01, 10.5], [2.56, 7.03, 6.06], [4.77, 3.97, 10.59], [1.02, 0.38, 1.6], [8.27, 4.65, 9.48], [1.7, 3.91, 1.01], [0.83, 6.58, 8.66], [6.75, 1.93, 7.39], [7.38, 5.95, 2.32], [1.73, 3.7, 8.42], [0.53, 0.48, 9.84], [3.94, 6.13, 1.14], [10.06, 0.24, 2.57], [8.46, 3.86, 4.91], [10.61, 4.93, 6.6], [5.85, 9.1, 1.97]], "O": [[2.14, 5.92, 1.07], [2.4, 11.29, 0.66], [5.84, 8.02, 8.93], [3.81, 3.56, 9.19], [8.94, 0.41, 1.07], [1.5, 2.06, 9.36], [4.36, 5.16, 2.75], [4.8, 10.33, 1.0], [5.37, 9.31, 6.45], [0.05, 4.66, 5.21], [9.23, 5.56, 5.38], [2.55, 3.07, 6.84], [8.98, 6.9, 1.83], [1.55, 8.06, 9.57], [5.42, 2.75, 3.12], [7.87, 0.81, 6.34], [6.25, 4.95, 9.79], [3.31, 9.44, 10.88], [1.92, 6.23, 4.39], [6.98, 11.75, 11.11], [1.55, 10.72, 9.37], [7.59, 2.98, 8.69], [4.98, 2.03, 6.72], [9.09, 11.48, 4.16], [6.36, 8.16, 0.07], [1.91, 2.1, 1.39], [11.28, 6.25, 3.24], [0.44, 3.83, 11.43], [3.56, 3.96, 0.32], [1.9, 5.58, 7.26], [6.5, 0.52, 4.17], [1.4, 8.0, 6.99], [10.81, 5.38, 0.86], [1.08, 4.24, 2.77], [8.54, 2.12, 3.95], [7.34, 10.25, 1.59], [9.67, 4.1, 10.66], [9.72, 3.21, 6.11], [6.42, 5.46, 0.86], [3.59, 9.34, 8.33], [11.74, 3.94, 7.97], [0.11, 0.58, 11.69], [4.51, 6.14, 11.06], [3.41, 8.39, 4.97], [4.26, 0.42, 2.87], [8.06, 6.48, 10.26], [1.86, 5.18, 9.6], [6.69, 4.85, 3.87], [4.19, 7.04, 7.14], [5.7, 2.33, 10.88], [6.1, 0.76, 8.79], [11.29, 1.56, 2.51], [11.36, 6.08, 10.11], [11.34, 10.86, 2.07], [6.46, 0.98, 1.57], [9.05, 4.69, 2.86], [3.68, 10.99, 5.15], [10.87, 0.49, 8.98], [7.07, 3.42, 6.05], [3.15, 1.72, 4.8], [11.15, 6.55, 7.44], [4.35, 0.08, 10.74], [5.38, 9.63, 3.72], [9.03, 5.15, 7.99], [6.63, 7.52, 2.86], [4.35, 4.06, 5.14], [4.25, 7.83, 1.67], [1.77, 11.8, 3.36]], "Si": [[0.68, 5.36, 3.89], [3.77, 2.72, 5.88], [5.66, 1.17, 2.94], [3.18, 0.28, 4.07], [5.17, 4.2, 3.76], [7.41, 11.7, 0.85], [3.72, 10.75, 11.72], [11.01, 4.9, 11.14], [8.01, 0.75, 4.71], [4.79, 8.42, 7.72], [2.47, 9.39, 9.48], [10.12, 5.8, 2.23], [5.78, 0.77, 10.37], [4.48, 9.58, 5.09]]}}, "density": {"method": "The volume that VASP's r²SCAN+rVV10 gave after the learned potential's quench.", "known_error": "It was 4% from the measured density (root mean square) in 45 oxide glasses and dense films.", "caution": "Some of these results are doubtful; see the notes after them.", "g_per_cm3": 2.99, "notes_on_the_results": {"caution": ["In this cell, 10% of the volume lies over 2.2 Å from any atom, where another cell of this glass has 1%. Such holes can put the density, the conductivity and the dielectric constants far under a dense film's."]}}, "thermal_conductivity": {"method": "Calculated by the harmonic theory of Allen and Feldman, in r²SCAN+rVV10 without spin, by our plane-wave PAW DFT code. That relaxed the cell's atoms again at its volume, to 0.003 eV/Å, and found its force constants by perturbation theory, at 500 eV and Γ. They were interpolated to 4×4×4 wavevectors, with the long-ranged forces of the Born charges. A mode's diffusivity sums its couplings to the others by the heat flux, and we gave that sum's delta function a Gaussian's standard deviation of 1.3 meV, which is four spacings of the lower half of the modes. The modes have Bose–Einstein statistics, and the structure is frozen at every temperature. Anharmonicity, the long free paths of sound waves, any electrons' heat and a film's interfaces are left out.", "known_error": "It usually reads low, and it failed its check on films. For about 55 bulk oxide glasses at room temperature, it gave a median 0.8 of the measured value, and 0.65 to 1.1 for eight in ten. About a quarter of those were measured as diffusivities, which we multiplied by our own heat capacities. For 19 oxide and nitride films the median was 0.8 too, but that range was 0.5 to 1.6, and it predicted the changes between one laboratory's films no better than assuming none. In–Zn and In–Ga–Zn oxides read 0.45 to 0.75, and no oxide of Hf or Zr could be checked. Other temperatures are nearly unchecked, and the cold values can be much lower still, as Si₃N₄'s was at 100 K.", "at_300_k_w_per_m_k": 0.607, "along_x_y_and_z_at_300_k_w_per_m_k": [0.579, 0.534, 0.707], "by_temperature_w_per_m_k": {"100 K": 0.327, "150 K": 0.436, "200 K": 0.51, "250 K": 0.565, "300 K": 0.607, "400 K": 0.664, "500 K": 0.7, "600 K": 0.723}}, "dielectric_response": {"method": "Perturbation theory in r²SCAN+rVV10 by our DFT code, on a shifted 2×2×2 mesh, with the ions' part from the harmonic modes at Γ. One soft mode can dominate that part in a cell.", "known_error": "These weren't themselves checked against measurements. In 356 oxide cells both constants were a median 2% above those of a method in VASP, whose static constant erred by about 25% against measured oxides. That one was 1.6 to 1.8 times too high for five of nine films with much La or Zr, and only 0.4 to 0.6 of the four highest measured constants, those of Nb₂O₅, SrTa₂O₆, LaLuO₃ and a bismuth borate.", "electronic_dielectric_constant": 2.93, "static_dielectric_constant": 9.44, "mean_born_charges_e": {"Nb": 5.17, "O": -1.99, "Si": 3.74}}, "run_times": ["r²SCAN+rVV10 relaxation, perturbation theory with a field and Allen–Feldman sums in our DFT code (98 atoms): 749 s on 16 vCPUs (AMD EPYC)."]}